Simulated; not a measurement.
{"formula": "Ca5Al2Si3O14", "space_group": "C2/c", "property": "band gap", "method": {"name": "HSE06, without phonons or spin–orbit coupling, but for the values that name the coupling", "program": "dft"}, "values": {"band_gap_eV": 6.59, "gap_type": "direct", "valence_top_at": "Γ", "conduction_bottom_at": "Γ", "least_direct_gap_eV": 6.59, "band_gap_with_spin_orbit_eV": 6.59}, "structure": {"cell": {"a": 9.044, "b": 5.173, "c": 21.584, "beta": 97.98}, "sites": [["Ca", "4e", 0, 0.1865, 0.25], ["Ca", "8f", 0.096, 0.2501, 0.5403], ["Ca", "8f", 0.2057, 0.2555, 0.861], ["Al", "8f", 0.0518, 0.245, 0.4018], ["Si", "4c", 0.25, 0.25, 0], ["Si", "8f", 0.1428, 0.2622, 0.684], ["O", "8f", 0.0371, 0.0357, 0.6477], ["O", "8f", 0.0626, 0.4652, 0.1605], ["O", "8f", 0.1035, 0.2243, 0.0487], ["O", "8f", 0.135, 0.4726, 0.9485], ["O", "8f", 0.1632, 0.2053, 0.7569], ["O", "8f", 0.1721, 0.0145, 0.4536], ["O", "8f", 0.2, 0.2547, 0.3453]], "relaxed_in": "r²SCAN", "starting_structure": "a calculated one from the Materials Cloud three-dimensional crystals database, as copied in the data set Massive Atomic Diversity"}, "ground_state": {"method": "r²SCAN", "program": "dft", "energy_above_hull_meV_per_atom": 57, "band_gap_eV": 5.57, "magnetic_order": "none"}, "notes_on_the_results": {"notes": ["Spin–orbit coupling doesn't change the gap in r²SCAN on this structure, and so is taken not to change HSE06's."], "on_the_method": {"known_error": "In our tests on 19 crystals other than halides to which it gave over 6 eV, HSE06 missed the measured gap, mostly an edge of absorption, by 0.65 eV on average, and was usually too narrow."}}, "run_times": {"this_property": ["HSE06 single point with band energies (48 atoms, 15 k-points, bands at 5 k-points): 44 s on 16 vCPUs (AMD EPYC).", "r²SCAN+SOC single point with band energies (48 atoms, 25 k-points, with a search for the band edges over many further k-points): 42 s on 16 vCPUs (AMD EPYC).", "Together these used 23 vCPU-minutes.", "Of these, the runs added for a study of the band edges with spin–orbit coupling (methods run: r²SCAN+SOC) used 11 vCPU-minutes.", "A calculation may also rest on runs that weren't added for it."]}}